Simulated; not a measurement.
{"series": "cymene* → cyclo[C(C(CH3)2)CHCHC(CH3)CHCH]* + H* (cymene is p-cymene, C10H14), on the clean faces of conductors", "what_changes": "the face", "about": "These values are gathered from the members' own records, and the series may have further members that aren't given here. A pair of members is compared in the methods that have both. The methods disagree on it if two put it in opposite orders, each by more than any stated margin, and it's otherwise too close to tell if one is within that margin. Signs are counted likewise. A percentage is null where the mean size is within the margin. Agreement between methods doesn't show that they're right.", "quantities": [{"quantity": "the reaction's energy, in eV", "methods_and_checks": ["Plane-wave PAW DFT. rev-vdW-DF2 made the structures and vibrations, from starts that learned potentials proposed, and r²SCAN+rVV10, optB88-vdW and RPBE are single points on those structures. optB88-vdW is close kin to rev-vdW-DF2, so their agreement shows little, and RPBE has no dispersion, so it binds large fragments too weakly. A star marks what is adsorbed. Each fragment is alone in its cell on a clean face, where a film that grows is crowded and rough. Energies are electronic, with no zero-point energy unless they say so. Against 9 binding energies of H, O and small molecules on Ru, Rh and Ir, derived from measurements, the mean absolute error was 0.33 eV (29% of the mean size) in rev-vdW-DF2, 0.49 (43%) in r²SCAN+rVV10, 0.33 (29%) in optB88-vdW and 0.29 (25%) in RPBE. In rev-vdW-DF2, all of them were too strong. RPBE's error is mostly that of NH₃ and two alkanes, which it binds too weakly or not at all. In rev-vdW-DF2, 7 differences between them of over 0.2 eV (0.61 on average) were 25% off, and 100% had the right sign. So rev-vdW-DF2 missed our pass mark (0.2 eV and 25%, with differences under 50% off and 85% right in sign). Trends between faces are barely tested. No measured case had a halogen, a precursor or a large ligand, or was on Mo or a compound."], "members": [{"member": "Ru(0001)", "rev-vdW-DF2": -0.65, "r²SCAN+rVV10": -0.73, "optB88-vdW": -0.58, "RPBE": -0.39}, {"member": "Ru(10-11)", "rev-vdW-DF2": -0.56, "r²SCAN+rVV10": -0.63, "optB88-vdW": -0.5, "RPBE": -0.27}], "agreement": {"margin": 0.05, "all methods but RPBE": {"on_each_member's_sign": {"agree": 2, "disagree": 0}, "on_each_pair's_order": {"agree": 1, "disagree": 0}}, "all methods": {"on_each_member's_sign": {"agree": 2, "disagree": 0}, "on_each_pair's_order": {"agree": 1, "disagree": 0}}, "r²SCAN+rVV10 against rev-vdW-DF2": {"on_each_member's_sign": {"agree": 2, "disagree": 0}, "on_each_pair's_order": {"agree": 1, "disagree": 0}, "mean_difference": -0.075, "mean_absolute_difference_as_percent_of_the_mean_size": 12.4, "mean_absolute_difference_in_changes_between_members_as_percent_of_their_mean_size": 11.1}, "optB88-vdW against rev-vdW-DF2": {"on_each_member's_sign": {"agree": 2, "disagree": 0}, "on_each_pair's_order": {"agree": 1, "disagree": 0}, "mean_difference": 0.065, "mean_absolute_difference_as_percent_of_the_mean_size": 10.7, "mean_absolute_difference_in_changes_between_members_as_percent_of_their_mean_size": 11.1}, "RPBE against rev-vdW-DF2": {"on_each_member's_sign": {"agree": 2, "disagree": 0}, "on_each_pair's_order": {"agree": 1, "disagree": 0}, "mean_difference": 0.275, "mean_absolute_difference_as_percent_of_the_mean_size": 45.5, "mean_absolute_difference_in_changes_between_members_as_percent_of_their_mean_size": 33.3}}}, {"quantity": "the barrier, as the rise from the reactants to the highest of them, the top and the products, in eV", "methods_and_checks": ["Plane-wave PAW DFT. rev-vdW-DF2 made the structures and vibrations, from starts that learned potentials proposed, and r²SCAN+rVV10, optB88-vdW and RPBE are single points on those structures. optB88-vdW is close kin to rev-vdW-DF2, so their agreement shows little, and RPBE has no dispersion, so it binds large fragments too weakly. A star marks what is adsorbed. Each fragment is alone in its cell on a clean face, where a film that grows is crowded and rough. Energies are electronic, with no zero-point energy unless they say so. Against 15 barriers of small molecules on Ru, Rh, Ir and NiAl, derived from measurements (three are those of functionals that match molecular beams, one of them RPBE), the mean absolute error was 0.41 eV (46% of the mean size) in rev-vdW-DF2, 0.50 (55%) in r²SCAN+rVV10, 0.35 (39%) in optB88-vdW and 0.16 (18%) in RPBE. On average rev-vdW-DF2 put the 7 from the gas 0.56 eV (77%) too low, the 5 splittings on the surface 0.29 eV (31%) too low and the 3 recombinations 0.28 eV (22%) too high. In rev-vdW-DF2, 29 differences between them of over 0.2 eV (0.87 on average) were 58% off, and 86% had the right sign. So rev-vdW-DF2 missed our pass mark (0.2 eV and 25%, with differences under 50% off and 85% right in sign). RPBE met it. Trends between faces are barely tested. No measured case had a halogen, a precursor or a large ligand, or was on Mo or a silicide."], "members": [{"member": "Ru(0001)", "rev-vdW-DF2": 0.11, "r²SCAN+rVV10": 0.11, "optB88-vdW": 0.17, "RPBE": 0.24}, {"member": "Ru(10-11)", "rev-vdW-DF2": 0.11, "r²SCAN+rVV10": 0.07, "optB88-vdW": 0.23, "RPBE": 0.34}], "agreement": {"margin": 0.05, "all methods but RPBE": {"on_each_member's_sign": {"agree": 2, "disagree": 0}, "on_each_pair's_order": {"agree": 0, "disagree": 0, "too_close_to_tell": 1}}, "all methods": {"on_each_member's_sign": {"agree": 2, "disagree": 0}, "on_each_pair's_order": {"agree": 0, "disagree": 0, "too_close_to_tell": 1}}, "r²SCAN+rVV10 against rev-vdW-DF2": {"on_each_member's_sign": {"agree": 2, "disagree": 0}, "on_each_pair's_order": {"agree": 0, "disagree": 0, "too_close_to_tell": 1}, "mean_difference": -0.02, "mean_absolute_difference_as_percent_of_the_mean_size": 18.2, "mean_absolute_difference_in_changes_between_members_as_percent_of_their_mean_size": null}, "optB88-vdW against rev-vdW-DF2": {"on_each_member's_sign": {"agree": 2, "disagree": 0}, "on_each_pair's_order": {"agree": 0, "disagree": 0, "too_close_to_tell": 1}, "mean_difference": 0.09, "mean_absolute_difference_as_percent_of_the_mean_size": 81.8, "mean_absolute_difference_in_changes_between_members_as_percent_of_their_mean_size": null}, "RPBE against rev-vdW-DF2": {"on_each_member's_sign": {"agree": 2, "disagree": 0}, "on_each_pair's_order": {"agree": 0, "disagree": 0, "too_close_to_tell": 1}, "mean_difference": 0.18, "mean_absolute_difference_as_percent_of_the_mean_size": 163.6, "mean_absolute_difference_in_changes_between_members_as_percent_of_their_mean_size": null}}}]}